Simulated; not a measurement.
{"formula": "Y6WO12", "space_group": "R-3", "property": "point defect", "of": {"defect": "Y on W's site"}, "method": {"name": "r²SCAN supercell at one k-point, searched from several starting structures in PBEsol, corrected for its size, and set against HSE06's band edges", "program": "VASP 6.6.1, with our DFT code for the band edges and the permittivity, and pydefect 0.10.1 for the correction", "known_error": "This sort of defect wasn't checked systematically, but donors' levels deeper than 0.1 eV were 0.4 eV from measured ones on average, and anion vacancies' 0.6 eV; formation energies were 0.5 eV off for Schottky and Frenkel pairs, nearly all in halides, and a like calculation of neutral oxygen vacancies was 0.8 eV off."}, "notes": ["Charges from +1 to −3 were calculated, in a supercell of 76 atoms whose images lie 9.8 Å apart. There, at one mean-value k-point, away from Γ, VASP relaxed twelve defect structures with PBEsol, and then, with r²SCAN, the best at each charge that the defect held. A relaxation stops, often at its first step in the second functional, once it is predicted to gain under 4 meV more in the first or 8 meV in the second, and that gain is counted. One that runs out of steps may have up to 50 meV left. The size correction (after Kumagai and Oba) uses a static permittivity of 17 to 25 by axis.", "The band edges are HSE06's, by our DFT code, 4.5 eV apart. Aligned by the mean electrostatic potential, HSE06's valence-band top lies 0.75 eV below r²SCAN's, and its conduction-band bottom 0.39 eV above r²SCAN's, whose gap is 3.39 eV with the supercell's settings. These values leave out spin–orbit coupling, which narrows the ground state's gap by 0.09 eV. Unless it is said below, a deep level stays put while those edges move, so its depth changes by that edge's shift.", "This Y has no valence electron left to give once the defect's charge is −3, so at −1 the further holes are on the host's atoms, some of which may have formed a new bond. Only the nearest neighbours are listed, so longer bonds may be left out.", "The remaining notes are on the crystal's structure and ground state.", "In a wide-gap oxide of Ti, V, Nb, Ta, Mo or W, the gap in r²SCAN is typically 0 to 15% below the measured edge of absorption, by our tests."], "caution": "Some of these results are doubtful; see the notes after them.", "structure": {"cell": {"a": 9.762, "c": 9.324}, "sites": [["Y", "18f", 0.0419, 0.2545, 0.6439], ["W", "3a", 0, 0, 0], ["O", "18f", 0.0318, 0.2234, 0.4002], ["O", "18f", 0.0374, 0.1824, 0.8878]], "relaxed_in": "r²SCAN", "starting_structure": "a measured one from the Crystallography Open Database"}, "values": {"stable_charges": null, "transition_levels": null}, "ground_state": {"method": "r²SCAN", "program": "our DFT code", "energy_above_hull_meV_per_atom": 0, "magnetic_order": "none"}, "notes_on_the_results": {"notes": ["The defect's levels aren't settled, since at a charge of −1 a run didn't finish or didn't settle.", "The study goes on without counting those runs of the defect, so none of the numbers below is settled. As the Fermi level rises through the gap, the defect's charge goes from 0 to −1, then −2, then −3. (0/−1) isn't settled: at a charge of 0, its hole might trap itself in so polar a crystal, and no distortion that would trap it was calculated. (−1/−2) isn't settled: it comes out 0.48 eV above the valence-band top and 4.05 eV below the conduction-band bottom, but would move towards the trapped hole's level by as much as that one is too deep. The crossing (−1/−3) doesn't depend on that, and lies 0.89 eV above the valence-band top. (−2/−3) lies 1.30 eV above the valence-band top and 3.23 eV below the conduction-band bottom: its hole traps itself on a pair of O that were 2.75 Å apart. That comes from the closed shell's own orbital, counted from the band edge, which avoids the self-interaction that spreads such a carrier. This level moves with that edge, so HSE06's shift is no part of its depth. It isn't known whether the defect can turn positive.", "At a charge of −3, it has 6 O at 2.24 Å, where W had 6 O at 1.94 Å. At a charge of −1, it has 6 O at 2.11 to 2.26 Å, where W had 6 O at 1.94 Å, and lies 0.3 Å off the site. At a charge of −2 the defect has the trapped hole. It is shared by two O, which close from 2.75 to 2.49 Å and hold 36% and 35% of its orbital.", "Formation energy, not settled: 0.64 eV with the Fermi level in mid-gap (5.60 eV or less at the valence-band top and −6.16 eV at the conduction-band bottom), under the conditions of growth that favour the defect most, with chemical potentials, counted from the elements at 0 K, of −8.03 eV for Y and −7.54 eV for W, in equilibrium with O₂ gas at 1000 K and 1 bar and solid Y₂O₃ from the Materials Project. Under the conditions that favour it least, it costs 4.09 eV more. Where the energy is below zero, the defect would form until it had moved the Fermi level.", "At a charge of −2 the defect can capture an electron from the conduction-band bottom, which frees 3.23 eV. Its luminescence isn't settled, since its levels aren't, so these numbers are only for information. The atoms then move, by 2.5 amu^½ Å in mass-weighted distance, and give 1.13 eV to phonons, so the emission peaks at 2.10 eV. Of that relaxation, 0.35 eV is the correction for the cell's size, mostly for the ions' polarisation beyond it. The motion and its forces are only those within the cell. By the forces that set off that motion, the phonons' mean energy is 53 meV, and so the Huang–Rhys factor is 21. That makes the band 0.58 eV wide at half its height in the cold, and 0.66 eV at 300 K. The two states' parabolas cross 0.98 eV up, which is the classical barrier to capture without light. Any error in HSE06's gap passes into these energies.", "At a charge of −1 at least one starting structure didn't settle, or rearranged the whole cell, and is left out.", "These further numbers aren't settled. With a calculated band mass of 2.2 free-electron masses, a hydrogen-like model would bind the hole at a charge of 0 by roughly 0.061 eV."]}, "run_times": {"this_property": ["Our DFT code, r²SCAN single point (19 atoms, 54 k-points): 8 s on 4 vCPUs (Intel Xeon).", "Our DFT code, HSE06 single point with band energies (19 atoms, 3×3×3 k-mesh, bands at 4 k-points): 59 s on 16 vCPUs (AMD EPYC).", "Our DFT code, r²SCAN single point with band energies (19 atoms, 100 k-points, bands at 4 k-points): 12 s on 4 vCPUs (AMD EPYC).", "Our DFT code, r²SCAN DFPT Γ-point phonons, permittivity and Born charges with their ground state (19 atoms, 54 k-points, further k-points of its own for the field's response): 30 s on 16 vCPUs (AMD EPYC).", "pydefect, finite-size charge corrections, 18 runs: 2 to 6 s each on 4 vCPUs (AMD EPYC), summing to 48 s.", "Its runs, timed or not, include those on the perfect crystal, and any on an element, but not those behind its hull of competing phases."]}}